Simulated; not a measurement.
{"material": "amorphous In₈₁Zr₁₂Ga₇ oxide", "family": "amorphous oxide semiconductors", "design": {"base": "In", "second": "Zr", "second_percent": 12, "third": "Ga", "third_percent": 7, "fourth": null, "fourth_percent": 0}, "nominal_atomic_percent": {"Ga": 2.73, "In": 31.64, "O": 60.94, "Zr": 4.69}, "method": "One cell of this glass, which learned potentials quenched from the melt and DFT then relaxed. One cell's values scatter about the glass's. Springs kept the hot anions from pairing. So fast a quench leaves more disorder than a real glass has, and the composition may really crystallise or unmix. VASP then calculated the cells in r²SCAN+rVV10 at one k-point, without spin. A cell counts as relaxed if no force is over 0.15 eV/Å. A learned potential proposes how the ions follow a strain or a field, and directions in which it slides are pinned. That can leave one cell's modulus a fifth too high. The moduli are Voigt's averages, an upper bound. Neighbours are counted within 1.32 times the cation's usual distance to its three nearest anions, and their means are over the cations. The mean bond length averages each kind of bond's median. The formation energy is from the elements' crystals and molecules, whose runs had their own cutoff and k-meshes, with no correction. The electrons' responses are plain r²SCAN's. ε∞ is from our DFT code, by perturbation theory on a 3×3×3 mesh, with the cells as VASP had relaxed them. The ions' part of κ is VASP's, with Born charges from a finite field at one k-point. The spectrum is VASP's, of independent electrons on a 3×3×3 mesh, with the empty bands raised by HSE06's shift. Tauc's line is fitted where α is 30,000 to 200,000 per cm, and no gap is given where it ends well below the cells' lowest transitions. The index is at 633 nm, from our DFT code's ε∞, with that spectrum's dispersion.", "check_against_measurements": {"summary": "Against measurements on dense films and bulk glasses of oxides and oxynitrides, this method's mean error, and its root-mean-square error in a change, were: density 1% low and 5% (45 cases); Young's modulus 18% low and 21% (29 cases); index 1% high and 3% (34 cases); dielectric constant κ 3% low and 37% (76 cases); Tauc gap 13% low and 23% (31 cases, and 1 with no value). Over amorphous materials of all sorts, they were 1% high and 2% for 50 bond lengths, and 1% high and 13% for 53 coordination numbers. No formation energy or thermal conductivity was compared. Those cases had ε∞ from VASP's finite field at one k-point, so the index and κ with our DFT code's ε∞ haven't been compared with measurements.", "properties": {"density": {"bar": "met", "least_change_taken_as_resolved": "12%"}, "Young's modulus": {"bar": "missed, with an error in a change of 21% (23% among films), against a bar of 11% and 64% for predicting no change", "least_change_taken_as_resolved": "26%"}, "refractive index": {"bar": "missed, with an error in a change of 4.1% among films, against a bar of 3.5% and 19% for predicting no change", "least_change_taken_as_resolved": "7%"}, "dielectric constant κ": {"bar": "missed, with an error in a change of 37% (45% among films), against a bar of 15% and 90% for predicting no change", "least_change_taken_as_resolved": "57%"}, "mean bond length": {"bar": "missed, with an error in a change of 2.7% among films, against a bar of 2% and 22% for predicting no change", "least_change_taken_as_resolved": "4%"}, "mean coordination number": {"bar": "missed, with an error in a change of 13% (15% among films), against a bar of 10% and 69% for predicting no change", "least_change_taken_as_resolved": "17%"}}}, "atoms_in_the_cell": {"Ga": 3, "In": 31, "O": 61, "Zr": 5}, "density_g_per_cm3": 6.731, "youngs_modulus_gpa": 110.06, "mean_coordination": 5.718, "mean_bond_length_angstrom": 2.14, "formation_energy_ev_per_atom": -2.084, "static_dielectric_constant": 20.245, "refractive_index": 2.166, "bulk_modulus_gpa": 117.474, "shear_modulus_gpa": 40.949, "electronic_dielectric_constant": 4.472, "hse06_gap_between_levels_at_gamma_ev": 2.567, "failures": [], "structure_from_the_learned_potential": {"cubic_cell_side_angstrom": 10.889, "positions_angstrom": {"Ga": [[1.499, 6.367, 3.704], [7.949, 10.629, 5.994], [4.628, 8.0, 2.891]], "In": [[10.138, 0.924, 3.339], [4.746, 7.836, 10.633], [1.508, 3.28, 3.796], [2.128, 2.231, 0.767], [4.55, 2.222, 3.355], [5.247, 10.788, 8.406], [2.799, 8.246, 6.954], [5.32, 3.043, 9.811], [5.064, 10.07, 5.073], [8.499, 4.539, 7.238], [10.275, 3.988, 1.301], [3.022, 2.681, 6.797], [10.657, 8.938, 5.505], [0.156, 3.171, 9.17], [10.518, 8.13, 8.516], [0.916, 5.594, 6.547], [9.534, 7.344, 2.342], [1.688, 8.448, 0.916], [1.892, 10.698, 8.974], [2.198, 10.398, 3.422], [5.812, 7.23, 7.79], [3.723, 5.242, 1.331], [7.869, 7.359, 5.278], [10.852, 1.162, 6.427], [7.557, 2.236, 1.088], [8.233, 1.542, 8.963], [9.281, 4.088, 4.311], [2.549, 5.658, 9.315], [7.763, 8.983, 10.147], [10.337, 10.688, 0.315], [7.705, 10.012, 2.721]], "O": [[9.11, 2.947, 10.622], [10.002, 5.052, 5.934], [6.042, 9.422, 0.339], [3.323, 6.411, 3.159], [8.756, 8.916, 1.218], [0.69, 9.193, 10.126], [9.006, 7.386, 9.711], [3.06, 3.522, 2.272], [7.004, 3.47, 8.421], [5.855, 6.804, 3.951], [0.689, 7.446, 2.429], [5.465, 1.27, 5.04], [9.533, 7.687, 6.707], [0.566, 10.719, 4.657], [10.619, 2.453, 4.776], [1.308, 6.844, 8.135], [3.997, 4.54, 10.243], [3.453, 8.992, 4.238], [3.746, 10.226, 9.839], [6.498, 1.251, 10.191], [9.725, 2.411, 7.755], [3.672, 8.974, 1.435], [8.907, 0.655, 1.661], [1.8, 4.132, 7.888], [4.658, 3.936, 6.117], [0.773, 10.202, 1.886], [5.492, 4.202, 3.397], [2.279, 4.95, 4.993], [6.842, 9.179, 5.741], [8.284, 0.437, 4.296], [6.648, 4.197, 0.548], [6.427, 9.085, 8.523], [8.351, 6.0, 3.659], [5.722, 9.59, 3.048], [0.473, 2.263, 2.158], [8.45, 3.537, 2.522], [5.962, 1.296, 2.029], [9.606, 10.454, 6.682], [5.399, 6.635, 1.467], [2.695, 6.737, 0.237], [1.113, 9.419, 7.407], [7.047, 6.031, 6.654], [1.243, 7.38, 5.287], [4.66, 1.966, 7.97], [3.962, 1.77, 10.86], [9.085, 8.619, 3.983], [6.458, 6.552, 9.725], [4.016, 9.998, 6.885], [4.262, 6.94, 6.234], [1.067, 4.05, 10.843], [7.042, 0.803, 7.259], [2.815, 2.009, 4.782], [0.837, 1.21, 10.256], [3.918, 7.368, 8.764], [3.317, 0.764, 2.281], [9.657, 4.965, 8.906], [1.606, 1.4, 7.618], [8.856, 5.756, 1.085], [7.737, 3.398, 5.605], [0.249, 4.91, 3.148], [9.027, 10.59, 9.607]], "Zr": [[6.167, 2.57, 6.44], [4.444, 5.547, 4.854], [6.832, 5.306, 2.398], [4.738, 0.046, 0.857], [8.11, 5.486, 10.121]]}}, "structure_relaxed_by_dft": {"cubic_cell_side_angstrom": 10.866, "positions_angstrom": {"Ga": [[1.519, 6.36, 3.699], [7.929, 10.574, 5.975], [4.633, 7.981, 2.89]], "In": [[10.153, 0.881, 3.299], [4.756, 7.898, 10.551], [1.506, 3.291, 3.775], [2.129, 2.275, 0.745], [4.553, 2.217, 3.358], [5.238, 10.802, 8.427], [2.777, 8.22, 6.926], [5.308, 3.063, 9.784], [5.054, 10.005, 5.126], [8.472, 4.524, 7.198], [10.253, 4.002, 1.272], [2.999, 2.703, 6.786], [10.622, 8.899, 5.473], [0.164, 3.151, 9.114], [10.477, 8.16, 8.489], [0.872, 5.609, 6.541], [9.538, 7.318, 2.345], [1.698, 8.465, 0.924], [1.913, 10.676, 8.945], [2.219, 10.384, 3.446], [5.792, 7.213, 7.744], [3.745, 5.259, 1.312], [7.852, 7.317, 5.251], [10.829, 1.126, 6.402], [7.536, 2.229, 1.072], [8.217, 1.543, 8.938], [9.26, 4.037, 4.276], [2.494, 5.662, 9.32], [7.757, 8.979, 10.163], [10.328, 10.687, 0.3], [7.663, 10.003, 2.658]], "O": [[9.098, 2.926, 10.576], [9.975, 5.006, 5.892], [6.089, 9.427, 0.469], [3.344, 6.405, 3.15], [8.794, 8.899, 1.212], [0.694, 9.193, 10.111], [8.96, 7.376, 9.656], [3.06, 3.54, 2.259], [6.993, 3.45, 8.396], [5.882, 6.755, 3.923], [0.71, 7.472, 2.445], [5.443, 1.239, 5.044], [9.528, 7.613, 6.682], [0.577, 10.682, 4.667], [10.608, 2.423, 4.739], [1.273, 6.853, 8.13], [3.943, 4.518, 10.218], [3.43, 8.955, 4.273], [3.748, 10.161, 9.868], [6.461, 1.225, 10.155], [9.699, 2.39, 7.703], [3.673, 8.988, 1.466], [8.884, 0.66, 1.637], [1.776, 4.144, 7.866], [4.652, 3.929, 6.114], [0.757, 10.227, 1.914], [5.49, 4.181, 3.382], [2.281, 4.95, 4.992], [6.814, 9.093, 5.854], [8.29, 0.395, 4.278], [6.616, 4.178, 0.53], [6.281, 9.024, 8.669], [8.35, 5.966, 3.639], [5.738, 9.529, 3.15], [0.468, 2.283, 2.124], [8.423, 3.542, 2.479], [5.978, 1.26, 2.047], [9.582, 10.388, 6.691], [5.41, 6.655, 1.435], [2.686, 6.754, 0.246], [1.108, 9.423, 7.387], [7.009, 5.988, 6.618], [1.252, 7.376, 5.284], [4.635, 1.978, 7.959], [3.954, 1.766, 10.824], [9.056, 8.59, 3.975], [6.418, 6.484, 9.662], [3.99, 9.984, 6.928], [4.279, 6.965, 6.175], [1.057, 4.084, 10.785], [7.02, 0.774, 7.253], [2.808, 2.018, 4.772], [0.85, 1.222, 10.22], [3.882, 7.32, 8.722], [3.314, 0.779, 2.287], [9.637, 4.949, 8.859], [1.594, 1.417, 7.61], [8.83, 5.759, 1.062], [7.707, 3.372, 5.566], [0.249, 4.923, 3.119], [9.013, 10.562, 9.566]], "Zr": [[6.148, 2.544, 6.422], [4.449, 5.525, 4.843], [6.822, 5.308, 2.383], [4.715, 0.057, 0.867], [8.084, 5.473, 10.071]]}}, "run_times": ["r²SCAN response to a field in our DFT code, 4 runs (97 to 100 atoms): 28 to 34 s each on one H100."]}